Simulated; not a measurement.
{"formula": "Hf3AgC", "space_group": "Cmcm", "property": "Bader charges", "method": {"name": "r²SCAN, with Bader's analysis of the density", "program": "our DFT code", "known_error": "In our tests on over 100 crystals, our DFT code's and VASP's mean charges of an element differed by 0.01 e in the median, and by about 0.3 e at most, in perchlorates, where our DFT code's match a calculation with all the electrons."}, "notes": ["Sites are numbered by element in the order of the structure's list, and are given only where an element's atoms differ by 0.05 e or more.", "A Bader charge is not an oxidation state: in a salt it's usually smaller, and in an alloy it also counts how the atoms share the space.", "Our own script averages the atoms' charges, and gives any maximum of the density on a bond between two like atoms of a non-metal or metalloid to those atoms.", "Electrons between the atoms, as in an electride, count as an atom's unless the density has a maximum there.", "The values leave out spin–orbit coupling."], "values": {"mean_charges_e": {"Hf": 1.39, "Ag": -1.8, "C": -2.37}, "charges_of_unlike_sites_e": {"Hf1": 1.23, "Hf2": 1.47}, "mean_basin_volumes_Å3": {"Hf": 15.7, "Ag": 26.0, "C": 14.5}}, "structure": {"cell": {"a": 3.326, "b": 11.731, "c": 8.982}, "sites": [["Hf", "4c", 0, 0.047, 0.25], ["Hf", "8f", 0, 0.3752, 0.0511], ["Ag", "4c", 0, 0.7474, 0.25], ["C", "4a", 0, 0, 0]], "relaxed_in": "r²SCAN", "starting_structure": "a calculated one from the Alexandria database"}, "ground_state": {"method": "r²SCAN", "program": "our DFT code", "energy_above_hull_meV_per_atom": 36, "magnetic_order": "none"}, "run_times": {"this_property": ["Our DFT code, r²SCAN single point with Bader charges (10 atoms, 576 k-points): 48 s on 4 vCPUs (AMD EPYC)."]}}